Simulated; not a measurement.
{"formula": "Ag5Si2S7", "space_group": "Cc", "property": "band gap", "method": {"name": "HSE06, without phonons or spin–orbit coupling", "program": "dft", "known_error": "In our tests HSE06 closed several narrow gaps, of up to 0.3 eV, and an optical one of 0.75 eV. A zero can also be false where the real crystal has a lower symmetry."}, "notes": ["The calculation keeps the crystal's symmetry, so it could miss a gap that needs orbitals or charges to order, or atoms to pair."], "structure": {"cell": {"a": 17.127, "b": 6.674, "c": 10.499, "beta": 91.34}, "sites": [["Ag", "4a", 0, 0.0963, 0], ["Ag", "4a", 0.0598, 0.3024, 0.3559], ["Ag", "4a", 0.2178, 0.3186, 0.0548], ["Ag", "4a", 0.2817, 0.1905, 0.4388], ["Ag", "4a", 0.4302, 0.1672, 0.165], ["Si", "4a", 0.1371, 0.1766, 0.7058], ["Si", "4a", 0.3463, 0.3284, 0.767], ["S", "4a", 0.0472, 0.3143, 0.8088], ["S", "4a", 0.1087, 0.1256, 0.1632], ["S", "4a", 0.1603, 0.3285, 0.5356], ["S", "4a", 0.242, 0.1666, 0.8359], ["S", "4a", 0.3147, 0.369, 0.2363], ["S", "4a", 0.389, 0.1864, 0.6027], ["S", "4a", 0.4248, 0.2936, 0.923]], "relaxed_in": "r²SCAN", "starting_structure": "a guess, made by putting other elements into another crystal's structure, and relaxing or resizing it with learned potentials"}, "values": {"band_gap_eV": 0.0}, "ground_state": {"method": "r²SCAN", "program": "dft", "energy_above_hull_meV_per_atom": 20, "band_gap_eV": 0.0, "magnetic_order": "none"}, "notes_on_the_results": {"notes": ["The remaining notes are on the crystal's structure and ground state.", "The ground state's Fermi level lies about 0.2 eV below a gap of about 2.0 eV, with 2 holes between them for every 28 atoms."]}, "run_times": {"this_property": ["HSE06 single point with band energies (28 atoms, 30 k-points, bands at 11 k-points): 1.7 min on 32 vCPUs (AMD EPYC).", "HSE06 single point (28 atoms, 30 k-points): 52 s on 32 vCPUs (AMD EPYC).", "Together these used 83 vCPU-minutes."]}}